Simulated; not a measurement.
{"formula": "Zr3Se", "space_group": "P4_2/n", "property": "electric field gradients and quadrupole couplings", "method": {"name": "r²SCAN", "program": "dft", "known_error": "In our tests on 74 crystals, 83 quadrupole couplings of various elements lay typically 10% from the measured ones, and within 25% four times in five, though small ones can be far off."}, "notes": ["The gradients are for atoms at rest. Vzz is the tensor's principal value of largest size. A coupling is the size of eQVzz/h, for the isotope's tabulated quadrupole moment Q (Stone, IAEA, INDC(NDS)-0833, 2021). A site's number counts its element's sites in the structure's order."], "caution": "Some of these results are doubtful; see the notes after them.", "values": {"sites": {"Zr1": {"Vzz_1e21_V_per_m2": -8.33, "asymmetry": 0.39, "Vzz_axis": "at 67° to its shortest bond (to Se)", "isotope": "91Zr", "quadrupole_coupling_size_MHz": 35.4, "highest_NQR_line_MHz": 10.3}, "Zr2": {"Vzz_1e21_V_per_m2": -9.42, "asymmetry": 0.59, "Vzz_axis": "at 61° to its shortest bond (to Se)", "isotope": "91Zr", "quadrupole_coupling_size_MHz": 40.1, "highest_NQR_line_MHz": 11.4}, "Zr3": {"Vzz_1e21_V_per_m2": -8.42, "asymmetry": 0.52, "Vzz_axis": "at 89° to its shortest bond (to Se)", "isotope": "91Zr", "quadrupole_coupling_size_MHz": 35.8, "highest_NQR_line_MHz": 10.3}, "Se": {"Vzz_1e21_V_per_m2": -1.95, "asymmetry": 0.63}}}, "structure": {"origin_choice": 2, "cell": {"a": 10.951, "c": 5.499}, "sites": [["Zr", "8g", 0.0356, 0.5673, 0.2335], ["Zr", "8g", 0.1093, 0.2256, 0.035], ["Zr", "8g", 0.147, 0.6643, 0.7039], ["Se", "8g", 0.0437, 0.2129, 0.5399]], "relaxed_in": "r²SCAN", "starting_structure": "a calculated one from the Alexandria database"}, "ground_state": {"method": "r²SCAN", "program": "dft", "energy_above_hull_meV_per_atom": 5, "magnetic_order": "none"}, "notes_on_the_results": {"notes": ["At Se, a coarser mesh of k-points may change the gradient by up to a quarter, or by 0.04 × 10²¹ V/m² where it is small."]}, "run_times": {"this_property": ["r²SCAN single point with electric field gradients, 2 runs (32 atoms): 17 s (80 k-points) and 35 s (160 k-points) on 16 vCPUs (AMD EPYC)."]}}